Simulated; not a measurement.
{"formula": "C5H6N2O2S", "space_group": "P-1", "property": "spin–orbit splittings at the band edges", "method": {"name": "r²SCAN with spin–orbit coupling", "program": "dft", "known_error": "In our tests on 11 semiconductors with no atom heavier than tellurium, r²SCAN's split-off energies were typically 5% under the measured ones (in Carrier and Wei, arXiv:cond-mat/0403409), while its gaps are usually too narrow, and its spin splittings have had only one test against measurement (Sakano et al., arXiv:1205.3005)."}, "notes": ["The bands, and so the gap, were made self-consistent with spin–orbit coupling, with no atom moved.", "The crystal has an inversion, which with time reversal keeps every level twofold, so no band's spins are split.", "Coordinates of k are in the reciprocal axes of the conventional cell.", "The remaining notes are on the crystal's structure and ground state.", "In a crystal of molecules, the gap in r²SCAN+rVV10 was typically 35 to 45% narrower than by G₀W₀ in our tests."], "structure": {"cell": {"a": 4.88, "b": 5.576, "c": 12.061, "alpha": 100.46, "beta": 98.18, "gamma": 94.62}, "sites": [["C", "2i", 0.0211, 0.272, 0.1245], ["C", "2i", 0.0409, 0.6563, 0.7575], ["C", "2i", 0.323, 0.6925, 0.6077], ["C", "2i", 0.3989, 0.016, 0.7674], ["C", "2i", 0.4297, 0.1336, 0.3965], ["H", "2i", 0.1098, 0.0974, 0.1127], ["H", "2i", 0.1675, 0.417, 0.1103], ["H", "2i", 0.1687, 0.7542, 0.9384], ["H", "2i", 0.1564, 0.6998, 0.5377], ["H", "2i", 0.276, 0.789, 0.2888], ["H", "2i", 0.3698, 0.5031, 0.6018], ["O", "2i", 0.0785, 0.5267, 0.3097], ["O", "2i", 0.2768, 0.1454, 0.4677], ["N", "2i", 0.2442, 0.7923, 0.7183], ["N", "2i", 0.4077, 0.9492, 0.3015], ["S", "2i", 0.3703, 0.2132, 0.8835]], "relaxed_in": "r²SCAN+rVV10", "starting_structure": "a measured one from the Crystallography Open Database"}, "values": {"r²SCAN_gap_without_the_coupling_eV": 2.68, "r²SCAN_gap_with_the_coupling_eV": 2.68, "valence_top_at": "Γ", "conduction_bottom_at": "near k = (0.41, 0.22, −0.15)", "valence_spin_splitting_meV": 0, "valence_spin_splitting_coefficient_α_eV_Å": 0, "conduction_spin_splitting_meV": 0, "conduction_spin_splitting_coefficient_α_eV_Å": 0}, "ground_state": {"method": "r²SCAN+rVV10", "program": "dft", "energy_above_hull_meV_per_atom": 174, "magnetic_order": "none"}, "notes_on_the_results": {"notes": ["Without the coupling, neither edge is a threefold level that lies clear of the other bands, so no split-off energy is given."]}, "run_times": {"this_property": ["r²SCAN single point, 2 runs (32 atoms): 7 s (32 k-points) and 20 s (144 k-points) on 16 vCPUs (Intel Xeon).", "r²SCAN single point with band energies, 3 runs (32 atoms, 32 k-points): from 7 s (bands at 30 k-points) to 23 s (bands at 130 k-points) on 16 vCPUs (Intel Xeon), summing to 38 s.", "r²SCAN+SOC single point with band energies (32 atoms, 32 k-points, with a search for the band edges over many further k-points): 17 s on 16 vCPUs (AMD EPYC).", "Together these used 22 vCPU-minutes."]}}